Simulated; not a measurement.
{"formula": "AcCrMoO6", "space_group": "P312", "property": "electric field gradients and quadrupole couplings", "method": {"name": "r²SCAN+U (U = 1 eV on Cr and 2.7 eV on Mo)", "program": "dft", "known_error": "In our tests on 74 crystals, none a known magnet or with a U, 83 quadrupole couplings lay typically 10% from the measured ones, but small ones can be far off, and in four salts with nearly degenerate d orbitals Fe's Mössbauer splittings were mostly 1.6 to 3 times too large."}, "notes": ["The gradients are for atoms at rest. Vzz is the tensor's principal value of largest size. A coupling is the size of eQVzz/h, for the isotope's tabulated quadrupole moment Q (Stone, IAEA, INDC(NDS)-0833, 2021).", "We haven't compared a gradient at Ac with measurement, so the known error doesn't cover it.", "The gradients are those of the magnetic state, whose order, uneven filling of the orbitals or slight distortion can give a site a gradient or an asymmetry that the structure's symmetry forbids. Where it makes a site's atoms differ, the largest is given. An NQR line leaves out the hyperfine field of that order, which would split it.", "The values leave out spin–orbit coupling.", "The remaining notes are on the crystal's structure and ground state.", "In our tests on oxides, the gap in r²SCAN with a U missed measured ones by 0.5 eV on average, and was about as often too wide as too narrow.", "r²SCAN+U can choose the wrong magnetic order, or give one to a crystal that really has none."], "structure": {"cell": {"a": 5.184, "c": 5.314}, "sites": [["Cr", "1a", 0, 0, 0], ["Ac", "1d", "1/3", "2/3", 0.5], ["Mo", "1e", "2/3", "1/3", 0], ["O", "6l", 0.3416, 0.0532, 0.7958]], "relaxed_in": "r²SCAN+U (U = 1 eV on Cr and 2.7 eV on Mo)", "starting_structure": "a calculated one from the Alexandria database"}, "values": {"sites": {"Cr": {"Vzz_1e21_V_per_m2": 0.102, "asymmetry": 0.0, "isotope": "53Cr", "quadrupole_coupling_size_MHz": 0.369, "highest_NQR_line_MHz": 0.184}, "Ac": {"Vzz_1e21_V_per_m2": -14.2, "asymmetry": 0.0}, "Mo": {"Vzz_1e21_V_per_m2": 2.04, "asymmetry": 0.0, "isotope": "95Mo", "quadrupole_coupling_size_MHz": 1.08, "highest_NQR_line_MHz": 0.325}, "O": {"Vzz_1e21_V_per_m2": -1.56, "asymmetry": 0.71, "Vzz_axis": "at 50° to its shortest bond (to Mo)", "isotope": "17O", "quadrupole_coupling_size_MHz": 0.965, "highest_NQR_line_MHz": 0.268}}}, "ground_state": {"method": "r²SCAN+U", "program": "dft", "energy_above_hull_meV_per_atom": 38, "magnetic_order": "ferromagnetic"}, "notes_on_the_results": {"notes": ["By Löwdin's projections, O's p orbital along the axis of Vzz holds 1.67 electrons, and the two across it 1.62 each on average. These counts move charge from anions to cations, so they compare only between sites with like neighbours, and to about 0.03 electron. In our tests an imbalance of under 0.2 electron followed the gradient poorly."]}, "run_times": {"this_property": ["r²SCAN+U single point with electric field gradients (9 atoms, 8×8×8 k-mesh, spin-polarised): 64 s on 4 vCPUs (Intel Xeon).", "r²SCAN+U single point (9 atoms, 8×8×8 k-mesh, spin-polarised): 2.1 min on 4 vCPUs (Intel Xeon).", "Together these used 13 vCPU-minutes."]}}